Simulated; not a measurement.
{"material": "amorphous Si₅₃Al₄₇ oxynitride with 39% N", "nominal_atomic_percent": {"Al": 18.97, "N": 23.26, "O": 36.37, "Si": 21.4}, "how_its_cells_were_made": "The learned potential PET-MAD-S 1.6 cooled 6 melts of about 100 atoms (starting temperature 3800 to 4200 K) at 84 to 92 K/ps, with its pressure corrected to DFT's, to 45% of their starting temperature, and then to 300 K in a few ps. VASP, in r²SCAN+rVV10 without spin, then relaxed each glass's atoms and volume at 0 K. Springs kept the hot anions from pairing. So fast a quench leaves more disorder than a real glass has, and the composition may really crystallise or unmix.", "cell": "Number 4 of 6. One cell's values scatter about the glass's.", "atoms_in_the_cell": {"Al": 19, "N": 23, "O": 36, "Si": 21}, "structure": {"method": "A learned potential's quench, last relaxed in r²SCAN+rVV10 by our DFT code.", "cubic_cell_side_angstrom": 10.378, "positions_angstrom": {"Al": [[0.72, 3.9, 5.91], [1.18, 5.99, 4.18], [5.26, 5.6, 10.32], [5.9, 6.69, 2.29], [5.74, 2.48, 0.13], [8.24, 1.45, 10.25], [6.53, 0.25, 7.98], [7.91, 6.04, 8.9], [6.89, 5.67, 5.96], [10.06, 6.53, 7.06], [10.01, 2.31, 7.82], [8.02, 9.12, 1.59], [2.07, 7.45, 1.65], [6.81, 8.16, 4.95], [0.2, 7.43, 9.79], [5.24, 9.0, 0.31], [5.51, 7.74, 7.99], [1.06, 0.1, 8.68], [0.56, 2.51, 0.3]], "N": [[9.28, 9.71, 2.74], [10.16, 7.06, 3.54], [8.5, 10.01, 0.07], [4.97, 5.42, 5.59], [0.56, 6.07, 8.64], [0.47, 3.65, 3.98], [7.99, 9.65, 7.56], [3.59, 9.69, 0.01], [4.7, 3.02, 7.07], [3.74, 8.28, 7.88], [5.28, 7.84, 3.79], [4.16, 0.21, 3.26], [8.48, 1.99, 3.94], [4.07, 2.17, 9.75], [4.88, 2.47, 4.65], [6.94, 9.86, 4.23], [3.1, 3.1, 2.69], [1.82, 8.91, 2.94], [8.69, 4.67, 2.59], [6.2, 9.06, 9.13], [2.52, 3.7, 5.36], [2.73, 0.41, 8.05], [10.3, 0.6, 7.51]], "O": [[10.03, 2.36, 1.74], [3.85, 4.87, 0.67], [7.74, 7.31, 2.14], [2.96, 9.63, 5.48], [7.51, 2.85, 0.79], [10.12, 8.24, 6.82], [2.64, 7.21, 0.01], [1.82, 1.17, 4.05], [9.57, 2.32, 9.51], [6.4, 5.2, 1.34], [6.21, 9.52, 1.73], [4.47, 5.62, 3.01], [0.91, 3.55, 7.72], [7.67, 6.59, 4.52], [9.39, 2.99, 6.33], [8.32, 5.86, 7.21], [6.73, 1.47, 9.26], [1.3, 4.0, 10.31], [5.6, 4.01, 9.46], [7.03, 1.68, 6.34], [1.21, 8.8, 9.17], [5.16, 7.29, 0.8], [8.74, 7.6, 9.39], [8.48, 5.05, 10.17], [0.33, 7.84, 1.16], [0.41, 5.62, 5.77], [2.7, 6.75, 4.69], [5.08, 0.25, 6.78], [7.31, 4.1, 5.34], [2.02, 5.76, 2.41], [9.37, 10.16, 5.24], [6.14, 6.35, 8.9], [3.11, 4.62, 8.48], [6.33, 7.49, 6.46], [5.45, 2.06, 1.82], [1.53, 1.1, 10.14]], "Si": [[5.38, 1.81, 6.11], [2.86, 8.47, 9.37], [0.14, 8.56, 2.76], [5.53, 9.56, 3.28], [4.24, 3.44, 8.65], [8.69, 6.33, 3.2], [2.62, 10.1, 3.92], [1.48, 4.68, 8.86], [8.03, 2.71, 5.45], [3.17, 0.81, 9.66], [3.51, 9.77, 7.0], [7.83, 4.42, 1.11], [1.98, 2.82, 3.98], [9.51, 3.15, 3.06], [4.24, 6.49, 4.47], [3.31, 4.72, 2.12], [9.49, 9.73, 6.78], [4.18, 3.87, 5.64], [8.51, 0.23, 3.98], [7.95, 9.07, 9.15], [4.45, 1.97, 3.04]]}}, "density": {"method": "The volume that VASP's r²SCAN+rVV10 gave after the learned potential's quench.", "known_error": "It was 4% from the measured density (root mean square) in 45 oxide glasses and dense films.", "g_per_cm3": 2.97}, "thermal_conductivity": {"method": "Calculated by the harmonic theory of Allen and Feldman, in r²SCAN+rVV10 without spin, by our plane-wave PAW DFT code. That relaxed the cell's atoms again at its volume, to 0.003 eV/Å, and found its force constants by perturbation theory, at 500 eV and Γ. They were interpolated to 4×4×4 wavevectors, with the long-ranged forces of the Born charges. A mode's diffusivity sums its couplings to the others by the heat flux, and we gave that sum's delta function a Gaussian's standard deviation of 1.7 meV, which is four spacings of the lower half of the modes. The modes have Bose–Einstein statistics, and the structure is frozen at every temperature. Anharmonicity, the long free paths of sound waves, any electrons' heat and a film's interfaces are left out.", "known_error": "It usually reads low, and it failed its check on films. For about 55 bulk oxide glasses at room temperature, it gave a median 0.8 of the measured value, and 0.65 to 1.1 for eight in ten. About a quarter of those were measured as diffusivities, which we multiplied by our own heat capacities. For 19 oxide and nitride films the median was 0.8 too, but that range was 0.5 to 1.6, and it predicted the changes between one laboratory's films no better than assuming none. In–Zn and In–Ga–Zn oxides read 0.45 to 0.75, and no oxide of Hf or Zr could be checked. Other temperatures are nearly unchecked, and the cold values can be much lower still, as Si₃N₄'s was at 100 K.", "cautions": ["Some of these results are doubtful; see the notes after them."], "at_300_k_w_per_m_k": 1.29, "along_x_y_and_z_at_300_k_w_per_m_k": [1.29, 1.29, 1.31], "by_temperature_w_per_m_k": {"100 K": 0.499, "150 K": 0.788, "200 K": 1.01, "250 K": 1.17, "300 K": 1.29, "400 K": 1.45, "500 K": 1.55, "600 K": 1.61}, "notes_on_the_results": {"cautions": ["In this cell, halving or doubling the Gaussian changes the value at 100 K by 13%."]}}, "dielectric_response": {"method": "Perturbation theory in r²SCAN+rVV10 by our DFT code, on a shifted 2×2×2 mesh, with the ions' part from the harmonic modes at Γ. One soft mode can dominate that part in a cell.", "known_error": "These weren't themselves checked against measurements. In 356 oxide cells both constants were a median 2% above those of a method in VASP, whose static constant erred by about 25% against measured oxides. That one was 1.6 to 1.8 times too high for five of nine films with much La or Zr, and only 0.4 to 0.6 of the four highest measured constants, those of Nb₂O₅, SrTa₂O₆, LaLuO₃ and a bismuth borate.", "electronic_dielectric_constant": 3.18, "static_dielectric_constant": 7.38, "mean_born_charges_e": {"Al": 2.8, "N": -2.21, "O": -1.92, "Si": 3.18}}, "run_times": ["r²SCAN+rVV10 relaxation, perturbation theory with a field and Allen–Feldman sums in our DFT code (99 atoms): 396 s on 16 vCPUs (AMD EPYC)."]}